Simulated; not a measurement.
{"formula": "Ca2Pt3AgZn4", "space_group": "P-4m2", "property": "orbital make-up of the electronic states", "method": {"name": "r²SCAN, with Löwdin's projections of the states", "program": "our DFT code", "known_error": "In our tests on 61 crystals, our DFT code and VASP agreed within 0.05 eV on a centre and 1 point on a share nine times in ten, but another choice of orbitals often changes a share by 10 to 60% of itself, and typically moves a centre by 0.1 eV, or by 0.3 for an early metal's d and 0.7 for a metal's p."}, "notes": ["Our DFT code projects the states on free atoms' orbitals, made orthogonal by Löwdin's method, and our own script averages over energy, so counts and shares are approximate.", "A shell's centre is the mean energy of the middle 80% of its filled states, over all its element's atoms, and its marks are the means around their 10% and 90% points. Its count includes its share of the bonds, so a formally empty shell has one too.", "In our tests against measurement (in arXiv:1505.05245 and arXiv:2007.11150), r²SCAN put the d states of Zn and Cd 1.6 to 3.2 eV too high.", "Energies are from the Fermi level, and states are counted down to −12 eV, or −17 for Zn 3d. A shell may have gaps between its marks, so its centre is a mean and needn't be a level. Weight in a distant band can pull a mark far out, and the centre too.", "Densities of states are of both spins, and are converged to about 5%, except beside narrow peaks and in dips. Those at the Fermi level are averaged over about 0.1 eV, so beside a steep edge they take in its tail.", "The empty d shell of Ca is projected on for the shares, and not for the counts.", "The d shell of Ca is wide enough to take in part of the neighbours' states, so its weight at the Fermi level can be too high.", "These states are calculated without spin–orbit coupling, which would split Pt 5d."], "caution": "Some of these results are doubtful; see the notes after them.", "values": {"filled_shells": {"Pt 5d": {"electrons_per_atom": 9.4, "centre_eV": -3.19, "lower_mark_eV": -5.2, "upper_mark_eV": -2.2}, "Ag 4d": {"electrons_per_atom": 9.8, "centre_eV": -5.32, "lower_mark_eV": -6.7, "upper_mark_eV": -3.8}, "Zn 3d": {"electrons_per_atom": 10.0, "centre_eV": -7.41, "lower_mark_eV": -7.7, "upper_mark_eV": -6.7}}, "states_at_the_fermi_level_per_eV_per_atom": 0.34, "mean_states_per_eV_per_atom_in_ranges_from_the_fermi_level": {"−1.5 to 0 eV": 0.27, "−0.3 to 0 eV": 0.32, "0 to 0.3 eV": 0.38, "0 to 1.5 eV": 0.42}, "shares_at_the_fermi_level_percent": {"Ca 3d": 18, "Pt 5d": 15, "Ag 4d": 1, "Zn 3d": 1, "the rest": 65}, "states_at_the_fermi_level_per_eV_per_atom_of_its_element": {"Ca 3d": 0.3, "Pt 5d": 0.17, "Ag 4d": 0.048, "Zn 3d": 0.009}}, "structure": {"cell": {"a": 4.106, "c": 11.069}, "sites": [["Ca", "2g", 0, 0.5, 0.2586], ["Pt", "1a", 0, 0, 0], ["Pt", "2g", 0, 0.5, 0.638], ["Ag", "1b", 0.5, 0.5, 0], ["Zn", "1c", 0.5, 0.5, 0.5], ["Zn", "1d", 0, 0, 0.5], ["Zn", "2g", 0, 0.5, 0.8608]], "relaxed_in": "r²SCAN", "starting_structure": "a calculated one from the Alexandria database"}, "ground_state": {"method": "r²SCAN", "program": "our DFT code", "energy_above_hull_meV_per_atom": 47, "magnetic_order": "none"}, "notes_on_the_results": {"notes": ["Within 1.5 eV of the Fermi level the density of states, per eV and atom and averaged over about 0.1 eV, is highest (0.47) at +1.45 eV. Within 1.5 eV of the Fermi level it is lowest (0.19) at −0.75 eV.", "The rest of the states lies in shells that aren't named, such as most elements' outer s, or in no orbital, as between the atoms. At the Fermi level it is so large that the named shells are a poor description. Most metals' empty p shells aren't projected on, so their neighbours' counts and shares take in part of that weight."]}, "run_times": {"this_property": ["Our DFT code, r²SCAN single point with density of states, 2 runs (10 atoms, 324 k-points, 1,536-point k-mesh for the density of states): 34 to 36 s each on 16 vCPUs (AMD EPYC).", "Of these, the runs added for the analysis of the shells (methods run: r²SCAN) used 9.1 vCPU-minutes.", "Of these, the runs added for the analysis of the Fermi level (methods run: r²SCAN) used 9.6 vCPU-minutes.", "A calculation may also rest on runs that weren't added for it."]}}